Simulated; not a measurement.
{"formula": "Ti2Fe2IrPtGa2", "space_group": "P-4m2", "property": "Mössbauer parameters", "of": {"nucleus": "193Ir"}, "method": {"name": "r²SCAN", "program": "dft", "known_error": "These runs use the DFT code's usual PAW data, as the ground state did."}, "notes": ["The hyperfine field rests on the calculated magnetic order, leaves out its orbital and dipolar parts, which can be as large, and isn't given as a value. It has hardly been tested at this nucleus, and may be several times off.", "Spin–orbit coupling is left out, which can move the gradients at and beside Ir and Pt. In our tests it moved some heavy elements' by next to nothing, and Bi's in Bi₂Se₃ by over half.", "The gradients are those of the magnetic state, whose order, uneven filling of the orbitals or slight distortion can give a site a gradient or an asymmetry that the structure's symmetry forbids.", "The remaining notes are on the crystal's structure and ground state.", "r²SCAN puts the magnetic metals Cr, Fe and Co too low in energy beside many of their compounds, so one that has been made can seem unstable, most of all where that element is among its competing phases.", "r²SCAN can give a metal moments that are too large, or that the real one lacks, and can choose the wrong order."], "caution": "The crystal's structure or ground state is in some doubt; see the notes after the results.", "values": {"sites": {"Ir": {"isomer_shift_mm_per_s": 0.67, "quadrupole_splitting_mm_per_s": -0.46, "Vzz_1e21_V_per_m2": -3.01, "asymmetry": 0.13, "Vzz_axis": "along c", "contact_hyperfine_field_T": null}}}, "structure": {"cell": {"a": 4.234, "c": 6.121}, "sites": [["Ti", "2g", 0, 0.5, 0.2451], ["Fe", "1a", 0, 0, 0], ["Fe", "1c", 0.5, 0.5, 0.5], ["Ir", "1b", 0.5, 0.5, 0], ["Pt", "1d", 0, 0, 0.5], ["Ga", "2g", 0, 0.5, 0.751]], "relaxed_in": "r²SCAN", "starting_structure": "a calculated one from the Open Quantum Materials Database"}, "ground_state": {"method": "r²SCAN", "program": "dft", "energy_above_hull_meV_per_atom": 56, "magnetic_order": "antiferromagnetic"}, "notes_on_the_results": {"notes": ["The parameters are for atoms at rest. Velocities are for the γ ray of 73 keV. The splitting has the sign of eQVzz, for the ground level's tabulated quadrupole moment Q of +751 mb (Stone, IAEA, INDC(NDS)-0833, 2021).", "At Ir, a coarser mesh of k-points changes the quadrupole splitting by 0.07 mm/s.", "At Ir the calculation gives a contact hyperfine field of size 2.0 T.", "By Löwdin's projections in the DFT code, Ir's d orbitals hold 8.03 electrons, and dxy + dx²−y² − (dxz + dyz)/2 − dz² is −0.02, with z along the axis of Vzz. These counts move charge from anions to cations, so they compare only between sites with like neighbours, and to about 0.03 electron. A positive imbalance makes Vzz more positive, but uneven p orbitals, which aren't counted, often outweigh it.", "The isomer shift is against Ir metal, from the density at the nucleus by a straight line that is fitted to the measured shifts of 7 sites. So few sites make the known error itself unsure, and five of them are complex ions, which we calculated in salts of our own choice.", "The remaining notes are on the crystal's structure and ground state.", "In its magnetic order, a distortion shifts atoms by up to 0.02 Å, which is averaged out in the structure that is given."]}, "run_times": {"this_property": ["r²SCAN single point with electric field gradients (32 atoms, 250 k-points, spin-polarised): 3.9 min on 16 vCPUs (Intel Xeon).", "r²SCAN single point with electric field gradients on a coarser k-mesh as a check (32 atoms, 128 k-points, spin-polarised): 5.5 min on 16 vCPUs (Intel Xeon).", "r²SCAN single point (32 atoms, 216 k-points, spin-polarised): 5.5 min on 16 vCPUs (AMD EPYC).", "Together these used 4.0 vCPU-hours."]}}